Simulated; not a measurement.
{"material": "amorphous SiO₂/largely crystalline HfO₂ with an oxide layer of Li, at 10.9×10¹⁴ cations/cm²", "family": "thinner and thicker dipole layers between amorphous silica and largely crystalline hafnia", "design": {"dopant": "Li", "codopant": null, "share": 50, "cations": 12}, "added_cations_1e14_per_cm2": {"Li": 10.88}, "method": "Learned potentials made this structure. NEP89 quenched the two films, and PET-MAD relaxed them, and then, with every mass set to 25 u, melted the middle of the stack at 5000 K, held it at 3200 K for 4.5 ps, cooled it to 1400 K in 9 ps and then to 100 K, and relaxed it. r²SCAN at 500 eV (PAW, Γ point, dipole correction) then relaxed it for up to 12 steps, towards 0.12 eV/Å. Atoms tagged 0 stayed where the potentials put them, and those tagged 2 moved as one body. The undoped stacks' and crystalline oxides' values were calculated beforehand in the DFT code, with the same PAW files. A threshold shift is the vacuum step of a blank, which is the same stack with a layer of HfO₂, less this stack's. The blank's layer has as many cations as this one. What HSE06 adds to the blank is taken from a blank with eight. No cell was tested for whether bonds still join the silica to the hafnia.", "check_against_measurements": "At this dose the method failed its check. With La, Al and Y, mean shifts from the blank were 0.37 V off, where predicting no shift gives 0.29, though the three came out in the measured order. From the stack with no layer, which wasn't the check's zero, they were 0.20 V off. The measured values were interpolated or scaled from other doses, and the other elements and quantities are unchecked at this one. No measured shift was compared for Li.", "limits": "There is no silicon channel, gate metal or fixed charge, and the layer was put at the interface by hand. The potentials have no explicit long-range electrostatics. PET-MAD's energies favour large dipoles more than r²SCAN's do, so it probably exaggerates differences between layers. The slab's free faces can set its gap. The melt's height is fixed by an assumed volume for each oxide, which the added thickness mostly repeats.", "note": "This is one small glass. Its step scatters from glass to glass by 0.6 to 1.2 V, depending on the layer, so only the mean of many is a prediction. A state's shares are as the DFT code divides it among the atoms, and another division would give other shares.", "zero_of_the_shifts": "The blank only adds HfO₂ to HfO₂, which should shift nothing, yet its vacuum step lies 0.41 ± 0.05 V from that of the stack with no layer, for an unknown cause. So the zero of these shifts is unsure by about that much, and those from the blank were mostly more negative than the measured ones.", "threshold_shift_of_all_cells_V": {"mean": -1.073, "standard_error": 0.085, "cells": 125, "mean_from_the_stack_with_no_layer": -0.671}, "r2SCAN": {"vacuum_step_hafnia_less_silica_eV": -0.178, "slab_gap_eV": 4.375, "highest_filled_state_shares": {"O": 0.94, "Si": 0.0, "Hf": 0.05, "Li": 0.01}, "lowest_empty_state_shares": {"O": 0.69, "Si": 0.19, "Hf": 0.04, "Li": 0.07}, "threshold_shift_V": -1.508, "largest_force_left_eV_per_angstrom": 0.087, "dopants": {"Li": {"effective_coordination_number": 3.32, "oxygen_bond_angstrom": 1.97, "share_of_its_oxygens_on_Si": 0.5, "share_of_its_oxygens_on_Hf": 0.77}}, "Si_O_Si_bridges": 40, "oxygens_on_one_Si": 16, "O_O_bonds": 0}, "structure_from_the_learned_potentials": {"cell_angstrom": [10.5, 10.5, 28.0], "elements": "O O O O O Si O Si O O O O Si O Si O Si O Si O O O O Si O Si Si Si O Si O O O Si O Si Si O Si Si O O Si O O Si O Si O O O O O O O Si Si O O O O Si O O O O O O Si O O Si O Hf O O O O Hf Hf O O Hf O O Hf O O Hf O Hf O O O O O Hf O Hf O O O O O O O Hf O O O Hf Hf Hf O O Hf O Hf Hf O O O Hf Hf Hf O O O O O O Hf Hf Hf O O Hf O O O O O O Hf Li O Li O Li Li Li Li O Li Li Li O Li O O Li Li", "tags": "000101110101011001100000000101101110000000101101110011000101111110111101122221211211221121212222121122221221211221121212221111222112111211111212111111111111111111", "positions_angstrom": [[1.98, 3.914, 7.953], [7.871, 2.614, 8.071], [5.545, 5.747, 6.575], [5.589, 8.338, 10.483], [4.013, 0.08, 5.994], [4.196, 3.648, 15.15], [3.949, 6.35, 12.79], [0.428, 4.598, 11.706], [9.98, 6.447, 5.193], [1.213, 1.234, 13.628], [4.756, 4.007, 8.342], [5.916, 3.049, 10.513], [0.583, 4.335, 8.682], [5.765, 0.459, 10.304], [3.332, 4.917, 12.451], [0.914, 9.46, 8.932], [7.845, 2.907, 6.456], [0.05, 3.043, 12.076], [2.099, 10.45, 9.546], [8.814, 4.104, 5.934], [8.344, 1.584, 5.62], [6.611, 7.559, 8.252], [1.002, 4.284, 5.539], [5.262, 9.753, 6.611], [1.362, 9.98, 6.418], [8.335, 0.04, 6.142], [10.143, 5.045, 6.033], [1.832, 10.25, 14.138], [5.351, 8.254, 5.987], [10.271, 1.835, 13.154], [4.878, 5.09, 15.474], [2.798, 0.661, 8.246], [9.675, 5.553, 12.095], [6.614, 1.666, 10.978], [3.714, 4.317, 10.957], [9.176, 7.733, 5.831], [5.084, 4.227, 6.773], [10.095, 8.07, 7.128], [2.203, 3.553, 6.365], [0.196, 9.522, 7.484], [6.27, 3.27, 6.205], [4.989, 9.603, 8.198], [4.987, 4.252, 9.937], [9.394, 0.018, 7.398], [8.191, 1.735, 10.399], [6.442, 7.114, 9.804], [2.123, 1.965, 6.06], [6.319, 8.802, 15.308], [6.628, 1.403, 12.571], [7.849, 6.87, 10.567], [6.756, 10.362, 6.482], [8.835, 9.25, 5.214], [3.672, 3.762, 13.58], [9.179, 6.244, 15.195], [10.26, 2.956, 8.855], [2.582, 0.539, 6.647], [6.294, 7.138, 6.704], [3.38, 9.638, 10.245], [7.734, 7.048, 6.024], [5.401, 7.507, 14.964], [8.395, 4.342, 10.18], [8.171, 5.477, 11.391], [9.445, 0.548, 12.544], [7.315, 9.201, 14.093], [1.408, 0.848, 10.633], [10.331, 5.324, 7.636], [5.648, 5.726, 9.971], [0.812, 4.904, 10.159], [8.696, 2.952, 9.404], [9.24, 2.238, 14.327], [3.7, 4.014, 5.956], [4.952, 9.67, 9.785], [3.769, 1.405, 17.655], [1.878, 7.445, 21.279], [5.376, 0.762, 22.807], [0.128, 1.076, 20.981], [5.374, 3.57, 22.745], [1.788, 6.157, 15.463], [8.879, 2.195, 21.274], [7.9, 0.628, 13.895], [2.412, 0.091, 15.622], [1.876, 0.763, 22.802], [5.338, 6.55, 16.982], [8.774, 10.201, 18.709], [5.379, 8.823, 22.753], [5.379, 7.446, 21.284], [7.282, 2.531, 17.217], [3.638, 7.8, 17.04], [3.629, 10.111, 22.379], [7.683, 0.538, 15.926], [0.129, 10.113, 22.377], [5.545, 7.591, 19.069], [3.627, 1.077, 20.987], [8.878, 6.01, 22.804], [5.373, 6.009, 22.807], [7.132, 8.854, 20.802], [5.717, 1.222, 16.937], [0.127, 6.329, 20.985], [1.72, 1.01, 17.309], [0.011, 10.375, 16.962], [1.876, 6.009, 22.8], [3.627, 6.33, 20.984], [1.874, 3.57, 22.74], [7.127, 6.33, 20.992], [3.927, 5.436, 18.043], [3.621, 3.599, 20.79], [0.125, 4.859, 22.369], [5.371, 2.925, 18.985], [0.127, 8.85, 20.799], [8.899, 2.362, 19.16], [0.045, 3.659, 18.745], [3.624, 4.859, 22.371], [5.376, 2.195, 21.278], [6.789, 5.429, 17.62], [5.31, 10.081, 15.62], [7.129, 10.112, 22.383], [0.789, 9.015, 14.136], [1.876, 2.194, 21.271], [8.957, 1.168, 17.363], [1.881, 8.821, 22.748], [8.876, 3.571, 22.743], [0.122, 3.6, 20.786], [0.221, 7.322, 15.139], [2.154, 6.554, 17.533], [0.068, 9.005, 18.625], [8.88, 7.718, 19.115], [7.126, 3.604, 20.792], [7.128, 1.08, 20.993], [8.879, 8.822, 22.756], [5.929, 10.443, 18.448], [5.099, 2.3, 15.227], [7.126, 4.86, 22.376], [7.289, 3.868, 18.68], [3.505, 3.48, 18.405], [1.512, 4.719, 17.98], [8.882, 0.764, 22.804], [7.125, 8.864, 18.727], [0.126, 2.429, 17.095], [1.871, 2.404, 19.118], [0.349, 7.673, 17.07], [9.083, 4.882, 18.513], [3.636, 8.853, 20.797], [1.853, 10.147, 18.701], [8.879, 7.449, 21.284], [8.62, 6.32, 17.391], [1.755, 7.548, 19.198], [1.356, 4.24, 15.953], [6.929, 8.216, 16.747], [3.662, 8.344, 12.276], [10.034, 0.574, 10.727], [8.369, 5.036, 14.085], [3.706, 8.246, 18.986], [3.127, 10.06, 13.187], [4.421, 0.648, 14.284], [3.647, 6.561, 14.671], [3.69, 9.364, 16.173], [1.7, 5.043, 12.563], [2.487, 1.081, 12.077], [2.999, 3.418, 16.26], [7.181, 5.207, 12.592], [5.782, 6.137, 13.526], [3.718, 0.188, 19.243]]}, "structure_after_r2SCAN": {"cell_angstrom": [10.5, 10.5, 28.0], "elements": "O O O O O Si O Si O O O O Si O Si O Si O Si O O O O Si O Si Si Si O Si O O O Si O Si Si O Si Si O O Si O O Si O Si O O O O O O O Si Si O O O O Si O O O O O O Si O O Si O Hf O O O O Hf Hf O O Hf O O Hf O O Hf O Hf O O O O O Hf O Hf O O O O O O O Hf O O O Hf Hf Hf O O Hf O Hf Hf O O O Hf Hf Hf O O O O O O Hf Hf Hf O O Hf O O O O O O Hf Li O Li O Li Li Li Li O Li Li Li O Li O O Li Li", "tags": "000101110101011001100000000101101110000000101101110011000101111110111101122221211211221121212222121122221221211221121212221111222112111211111212111111111111111111", "positions_angstrom": [[1.98, 3.914, 7.953], [7.871, 2.614, 8.071], [5.545, 5.747, 6.575], [5.66, 8.384, 10.483], [4.013, 0.08, 5.994], [4.668, 4.002, 14.939], [4.191, 6.623, 12.614], [0.612, 4.834, 11.672], [9.98, 6.447, 5.193], [1.647, 1.519, 13.456], [4.756, 4.007, 8.342], [5.905, 3.086, 10.528], [0.583, 4.335, 8.682], [5.751, 0.51, 10.28], [3.503, 5.208, 12.362], [0.914, 9.46, 8.932], [7.845, 2.907, 6.456], [0.311, 3.299, 12.101], [2.128, 10.426, 9.54], [8.814, 4.104, 5.934], [8.344, 1.584, 5.62], [6.611, 7.559, 8.252], [1.002, 4.284, 5.539], [5.262, 9.753, 6.611], [1.362, 9.98, 6.418], [8.335, 0.04, 6.142], [10.143, 5.045, 6.033], [2.46, 10.619, 13.889], [5.351, 8.254, 5.987], [10.651, 2.048, 13.145], [5.331, 5.465, 15.18], [2.798, 0.661, 8.246], [9.819, 5.748, 11.981], [6.628, 1.701, 10.954], [3.738, 4.482, 10.885], [9.176, 7.733, 5.831], [5.084, 4.227, 6.773], [10.095, 8.07, 7.128], [2.203, 3.553, 6.365], [0.196, 9.522, 7.484], [6.27, 3.27, 6.205], [4.989, 9.603, 8.198], [5.025, 4.306, 9.916], [9.394, 0.018, 7.398], [8.191, 1.762, 10.376], [6.499, 7.15, 9.807], [2.123, 1.965, 6.06], [6.917, 9.101, 15.001], [6.724, 1.459, 12.541], [7.935, 6.941, 10.512], [6.756, 10.362, 6.482], [8.835, 9.25, 5.214], [3.933, 4.064, 13.453], [9.757, 6.642, 14.999], [10.26, 2.956, 8.855], [2.582, 0.539, 6.647], [6.294, 7.138, 6.704], [3.396, 9.576, 10.199], [7.734, 7.048, 6.024], [5.986, 7.83, 14.65], [8.458, 4.387, 10.156], [8.308, 5.563, 11.337], [9.746, 0.857, 12.485], [8.018, 9.442, 13.857], [1.51, 0.892, 10.606], [10.331, 5.324, 7.636], [5.76, 5.736, 9.945], [0.906, 4.997, 10.091], [8.703, 2.977, 9.399], [9.709, 2.362, 14.423], [3.7, 4.014, 5.956], [4.976, 9.69, 9.78], [4.428, 1.843, 17.416], [2.537, 7.959, 20.953], [6.034, 1.276, 22.481], [0.786, 1.589, 20.654], [6.033, 4.083, 22.419], [2.348, 6.5, 15.236], [9.538, 2.709, 20.948], [8.209, 0.901, 13.819], [3.082, 0.491, 15.339], [2.534, 1.276, 22.476], [5.95, 6.952, 16.728], [9.415, 10.7, 18.31], [6.038, 9.336, 22.427], [6.038, 7.96, 20.958], [7.892, 2.95, 16.868], [4.263, 8.233, 16.701], [4.288, 10.624, 22.052], [8.205, 0.78, 15.816], [0.788, 10.626, 22.05], [6.21, 8.015, 18.741], [4.286, 1.59, 20.661], [9.537, 6.523, 22.478], [6.032, 6.522, 22.481], [7.791, 9.368, 20.476], [6.336, 1.618, 16.666], [0.786, 6.842, 20.659], [2.4, 1.54, 16.965], [0.689, 10.902, 16.599], [2.535, 6.522, 22.474], [4.286, 6.843, 20.658], [2.533, 4.083, 22.414], [7.786, 6.844, 20.666], [4.558, 5.882, 17.781], [4.28, 4.112, 20.464], [0.784, 5.372, 22.043], [6.04, 3.364, 18.71], [0.786, 9.363, 20.473], [9.553, 2.825, 18.801], [0.677, 4.15, 18.431], [4.282, 5.373, 22.045], [6.035, 2.708, 20.952], [7.415, 5.773, 17.187], [5.978, 10.471, 15.177], [7.788, 10.626, 22.057], [1.53, 9.296, 13.831], [2.535, 2.708, 20.945], [9.634, 1.68, 16.944], [2.54, 9.334, 22.422], [9.535, 4.084, 22.417], [0.781, 4.114, 20.46], [0.825, 7.682, 14.872], [2.768, 7.036, 17.263], [0.723, 9.542, 18.288], [9.538, 8.221, 18.794], [7.784, 4.117, 20.466], [7.787, 1.594, 20.667], [9.538, 9.335, 22.43], [6.473, 10.829, 18.162], [5.653, 2.712, 14.973], [7.785, 5.373, 22.05], [7.942, 4.288, 18.34], [4.156, 3.94, 18.189], [2.164, 5.23, 17.786], [9.541, 1.277, 22.478], [7.795, 9.334, 18.396], [0.808, 2.985, 16.737], [2.499, 2.889, 18.816], [1.005, 8.187, 16.748], [9.701, 5.353, 18.18], [4.295, 9.366, 20.471], [2.473, 10.681, 18.387], [9.538, 7.962, 20.958], [9.198, 6.732, 16.994], [2.413, 8.089, 18.881], [1.894, 4.614, 15.785], [7.509, 8.579, 16.454], [3.881, 8.584, 12.143], [10.18, 0.561, 10.737], [8.705, 5.528, 14.016], [4.394, 8.751, 18.648], [3.688, 10.545, 12.847], [5.109, 1.085, 13.778], [4.12, 6.948, 14.506], [4.364, 9.8, 15.844], [1.871, 5.398, 12.483], [2.776, 1.477, 11.808], [3.519, 3.748, 16.086], [7.383, 5.297, 12.582], [6.055, 6.288, 13.435], [4.345, 0.648, 18.955]]}, "run_times": ["melt and quench of 2 cells with the learned potential PET-MAD, 64 runs (162 atoms): 2,382 to 5,534 s each on 4 vCPUs (AMD EPYC, Intel Xeon).", "r²SCAN relaxation, 125 runs (162 atoms): 84 to 815 s each on 16 vCPUs (AMD EPYC, Intel Xeon).", "HSE06 single point, 4 runs (162 atoms): 413 to 590 s each on 16 vCPUs (AMD EPYC)."]}